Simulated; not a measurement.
{"formula": "Ca8CuN2", "space_group": "C2/m", "property": "Bader charges", "method": {"name": "r²SCAN, with Bader's analysis of the density", "program": "our DFT code", "known_error": "In our tests on over 100 crystals, our DFT code's and VASP's mean charges of an element differed by 0.01 e in the median, and by about 0.3 e at most, in perchlorates, where our DFT code's match a calculation with all the electrons."}, "notes": ["Sites are numbered by element in the order of the structure's list, and are given only where an element's atoms differ by 0.05 e or more.", "A Bader charge is not an oxidation state: in a salt it's usually smaller, and in an alloy it also counts how the atoms share the space.", "Our own script averages the atoms' charges, and gives any maximum of the density on a bond between two like atoms of a non-metal or metalloid to those atoms.", "Electrons between the atoms, as in an electride, count as an atom's unless the density has a maximum there."], "values": {"mean_charges_e": {"Ca": 1.13, "Cu": -2.0, "N": -2.12}, "charges_of_unlike_sites_e": {"Ca1": 1.1, "Ca2": 0.92, "Ca3": 1.26}, "mean_basin_volumes_Å3": {"Ca": 20.4, "Cu": 47.0, "N": 23.1}, "electrons_outside_the_atoms_per_formula_unit": 2.83}, "structure": {"cell": {"a": 13.178, "b": 7.426, "c": 6.564, "beta": 106.1}, "sites": [["Ca", "4i", 0.1362, 0, 0.7264], ["Ca", "4i", 0.3646, 0, 0.2695], ["Ca", "8j", 0.1436, 0.2485, 0.2856], ["Cu", "2a", 0, 0, 0], ["N", "4i", 0.253, 0, 0.5003]], "relaxed_in": "r²SCAN", "starting_structure": "a calculated one from the Alexandria database"}, "ground_state": {"method": "r²SCAN", "program": "our DFT code", "energy_above_hull_meV_per_atom": 100, "magnetic_order": "none"}, "notes_on_the_results": {"notes": ["The density has maxima away from the nuclei, whose 2.83 electrons per formula unit belong to no atom.", "The basins leave out 17% of the cell, where the density is under 0.001 electrons per bohr³ or belongs to no atom."]}, "run_times": {"this_property": ["Our DFT code, r²SCAN single point with Bader charges (11 atoms, 320 k-points): 21 s on 16 vCPUs (Intel Xeon)."]}}